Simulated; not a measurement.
{"formula": "Cs2AgCdF6", "space_group": "I4/mmm", "property": "relaxed structure and formation energy", "method": {"name": "r²SCAN", "program": "dft", "known_error": "On oxides and halides in our tests, it missed measured formation enthalpies by 0.07 eV per atom and volumes by 1% on average. Its competing phases and elements may have used any of our builds. Put on one zero, their energies agreed within 0.13 meV per atom in nine of ten, but about one magnetic run in fifty ended in another state."}, "notes": ["A learned potential took the relaxation's first steps, and DFT finished it. No distortion of lower symmetry was looked for, except any that an order of spins or orbitals brings, so the crystal may be unstable against one.", "The hull is built from a list of measured and predicted phases of these elements, in the same method. Most of those were relaxed by a learned potential and then loosely by DFT, which in a few left the potential's cell as it was.", "In our tests the cohesive energies of 22 transition metals missed by 0.4 eV per atom on average, and a compound carries its elements' errors in proportion.", "A label such as F1 counts that element's sites, in the structure's order.", "The formation energy is relative to bcc Cs, fcc Ag, hcp Cd and F₂ molecules.", "Our list of phases has no other structure of this formula, so none was compared.", "Its gap is called direct or indirect in the zone of the magnetic cell, which is twice as large as the crystal's primitive cell and folds its bands.", "r²SCAN can choose the wrong magnetic order, or give one to a crystal that really has none."], "caution": "Some of these results are doubtful; see the notes after them.", "values": {"formation_energy_eV_per_atom": -2.384, "energy_above_hull_meV_per_atom": 24, "cohesive_energy_eV_per_atom": 3.44, "band_gap_eV": 0.76, "gap_is_direct": false, "least_direct_gap_eV": 1.0, "density_g_per_cm3": 5.51, "volume_Å3_per_atom": 18.07, "magnetic_order": "antiferromagnetic", "kind_of_order_is_decided_in_this_method": true, "net_moment_μB_per_formula_unit": 0.0, "dimensions_of_bonding": 3, "is_polar": false, "nearest_neighbours_Å": {"Ag–F": 2.12, "Cd–F": 2.15, "Cs–F": 3.11}, "neighbours": {"Cs": "12 F (4 at 3.11 and 8 at 3.22 Å) [CsF₁₂ cuboctahedron]", "Ag": "6 F (4 at 2.12 and 2 at 2.55 Å) [AgF₆ octahedron, uneven bonds]", "Cd": "6 F (2 at 2.15 and 4 at 2.27 Å) [CdF₆ octahedron]", "F1": "1 Cd at 2.15 Å, 1 Ag at 2.55 Å (Cd–F–Ag 180°) and 4 Cs at 3.11 Å", "F2": "1 Ag at 2.12 Å, 1 Cd at 2.27 Å (Ag–F–Cd 180°) and 4 Cs at 3.22 Å"}, "shortest_distances_of_other_pairs_Å": {"Cs–Ag": 3.89, "Cs–Cd": 3.89}, "lowest_mixture_of_other_formulas": [{"formula": "CsAgF3", "space_group": "I4/mcm", "share_of_atoms": 0.5, "formation_energy_eV_per_atom": -2.085, "structure_is_from": "the Materials Project"}, {"formula": "CsCdF3", "space_group": "Pm-3m", "share_of_atoms": 0.5, "formation_energy_eV_per_atom": -2.729, "structure_is_from": "the Materials Project"}], "energy_above_that_mixture_meV_per_atom": 24}, "structure": {"cell": {"a": 6.2, "c": 9.403}, "sites": [["Cs", "4d", 0, 0.5, 0.25], ["Ag", "2a", 0, 0, 0], ["Cd", "2b", 0, 0, 0.5], ["F", "4e", 0, 0, 0.2713], ["F", "8h", 0.2414, 0.2414, 0]], "relaxed_in": "r²SCAN", "before_relaxation": {"source": "a calculated one from the Alexandria database", "space_group": "I4/mmm", "cell": {"a": 6.326, "c": 9.61}, "sites": [["Cs", "4d", 0, 0.5, 0.25], ["Ag", "2a", 0, 0, 0], ["Cd", "2b", 0, 0, 0.5], ["F", "4e", 0, 0, 0.2741], ["F", "8h", 0.2411, 0.2411, 0]]}}, "notes_on_the_results": {"notes": ["Through its 6 F, Ag shares corners with 6 Cd. Through its 6 F, Cd shares corners with 6 Ag. That count leaves out Cs.", "Without a U, the gap in r²SCAN of a compound with moments on an open d shell can be several times too narrow."]}, "run_times": {"relaxation_and_ground_state": ["The learned potential PET-MAD, first guess at the structure, which DFT may not use (10 atoms): 10 s on 4 vCPUs (Intel Xeon).", "r²SCAN single point, 10 runs: from 7 s (10 atoms, 75 k-points, light settings) to 24 s (10 atoms, 6×6×6 k-mesh, spin-polarised) on 4 vCPUs (Intel Xeon), summing to 2.6 min.", "r²SCAN single point (20 atoms, 108 k-points, spin-polarised): 21 s on 16 vCPUs (Intel Xeon).", "r²SCAN relaxation, 2 runs (spin-polarised): 10 s (10 atoms, 5×5×5 k-mesh, 5 steps) and 18 s (20 atoms, 108 k-points, 4 steps) on 16 vCPUs (Intel Xeon).", "r²SCAN single point with band energies, 2 runs (20 atoms, 108 k-points, spin-polarised): 22 s (bands at 32 k-points) and 40 s (bands at 77 k-points) on 16 vCPUs (Intel Xeon).", "Together these used 41 vCPU-minutes."]}}